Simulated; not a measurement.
{"formula": "Sc6PSe3S2", "space_group": "C2/m", "property": "optical response and colour of a metal", "method": {"name": "r²SCAN", "program": "dft", "known_error": "In our tests on 21 metals, its reflectance near 633 nm missed the measured one by 4 percentage points in the median, but by 19 to 28 in copper, TiN and AuAl₂, and in an earlier test by 38 in VN."}, "notes": ["The spectrum is that of independent particles, without local fields or spin–orbit coupling. The free electrons' damping isn't calculated, but taken as 0.1 eV. The transitions between bands are smeared by 0.1 eV, and their lifetimes, which would smooth peaks and dips, are left out.", "A reflectance is a flat surface's at normal incidence, and the colour is that of its mirror reflection in daylight. They and ε are means over polarisations. The film is free-standing and has that mean ε, and the sunlight is AM1.5G. The sphere is far smaller than the wavelength, and a value for a range is a mean over photon energy. The dip is the lowest clear local minimum from 390 to 750 nm, and its place is only rough.", "The lowest plasmon is taken as the first energy at which ε₁ rises through zero with an ε₂ under 2, or under 5 if that zero is sharp. The strongest peak of energy loss can lie far higher. Over 8 eV ε₁ often grazes zero, so the plasmon can be many eV wide, and another zero could have counted. Its energy hasn't been tested against measurement."], "values": {"unscreened_plasma_energy_of_free_electrons_eV": 3.35, "least_unscreened_plasma_energy_over_polarisations_eV": 2.45, "polarisation_of_plasmon_and_onset": "in the direction in which the crystal conducts best", "lowest_plasmon_eV": 11.05, "interband_onset_eV": null, "reflectance_percent": {"450 nm": 14, "550 nm": 29, "633 nm": 48, "650 nm": 51}, "permittivity_at_633_nm": {"ε1": -2.9, "ε2": 5.2}, "dip_in_reflectance": {"wavelength_nm": 480, "reflectance_percent": 13}, "interband_ε2": {"0.5 eV": 43, "0.75 eV": 17, "1 eV": 8.0, "1.25 eV": 17, "1.5 eV": 12, "2 eV": 4.7, "3 eV": 3.1, "5 eV": 8.3}, "plasmonic_quality_−ε1/ε2_at_633_nm": 0.57, "colour_CIELAB": {"L*": 62, "a*": 17, "b*": 28, "C*": 33}, "sunlight_absorbed_by_an_opaque_piece_percent": 49, "daylight_through_a_10_nm_film_percent": 69, "width_of_hyperbolic_range_eV": 0.39, "absorption_of_a_small_sphere_in_water_um2_per_um3": {"400 to 700 nm": 27, "700 to 1350 nm": 11}, "mean_interband_ε2_from_800_to_2500_nm": 17}, "structure": {"cell": {"a": 6.529, "b": 11.314, "c": 6.623, "beta": 109.14}, "sites": [["Sc", "4i", 0.25, 0, 0.7773], ["Sc", "8j", 0.2361, 0.1622, 0.2229], ["P", "2a", 0, 0, 0], ["Se", "2d", 0, 0.5, 0.5], ["Se", "4h", 0, 0.1685, 0.5], ["S", "4g", 0, 0.3336, 0]], "relaxed_in": "r²SCAN", "starting_structure": "a calculated one from the Alexandria database"}, "ground_state": {"method": "r²SCAN", "program": "dft", "energy_above_hull_meV_per_atom": 20, "magnetic_order": "none"}, "notes_on_the_results": {"notes": ["The free electrons' plasma energy is 3.35 eV (3.8 nearly perpendicular to the bc plane, 3.6 along b and 2.4 at 9° from c). The plasmon is given for light polarised in the direction in which the crystal conducts best. That polarisation's ε₁ first rises through zero at 2.29 eV, but with an ε₂ of 2.5 that is too damped to count as a plasmon. With such a loss a zero counts only if its width is under a fifth of its energy, and this one's width is 0.64 eV. The lowest zero that is sharp, or has little loss, is the plasmon at 11.05 eV.", "Up to 8 eV, the mean ε₂ of the transitions between bands has local peaks of 19 at 1.3 eV and 8.3 at 5.0 eV. For light polarised in the direction in which the crystal conducts best, the ε₂ of the transitions between bands is already over 1 at 0.3 eV, the lowest energy that is looked at, so no onset is given. A clear window, in which it stays under 1 just above the plasmon, is looked for only where the plasmon lies under 5 eV.", "At 633 nm, depending on the polarisation, the reflectance runs from 45 to 52%, a contrast of 7 points.", "Between 0.5 and 5 eV, a small sphere of it in water absorbs with its most prominent peak at 1.97 eV, where its cross-section for each volume is 44 μm² per μm³ and ε is −2.3 + 3.5i for the polarisation that absorbs most. The sphere's plasmon needs ε₁ near −3.5 and a small ε₂.", "From 0.78 eV to 1.17 eV the crystal is hyperbolic: ε₁ is negative for one polarisation and positive for another, and in both larger in size than ε₂. The loss matters least at 0.96 eV, where ε is −28 + 11i along a and 18 + 6.2i perpendicular to the ab plane. Its lower end is set by the positive ε₁, and just beyond it ε is 5.0 + 5.3i perpendicular to the ab plane. Its upper end is set by the positive ε₁, and just beyond it ε is 26 + 27i perpendicular to the ab plane."]}, "run_times": {"this_property": ["r²SCAN single point with independent-particle optics (12 atoms, 294 k-points, 164 bands, k·p interpolation between the k-points): 63 s on 16 vCPUs (AMD EPYC)."]}}